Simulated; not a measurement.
{"material": "amorphous Mg₀.₉La₀.₁O₁.₀₅ on Ge", "family": "amorphous insulators on silicon, germanium and other cubic channels", "design": {"channel": "Ge", "host": "Mg", "guest": "La", "share": 0.1, "nitrogen": 0}, "what": "one periodic stack of amorphous Mg₀.₉La₀.₁O₁.₀₅ and Ge(001), with two interfaces", "formula": "La8Mg67Ge88O95", "method": "A stack is periodic, with two abrupt interfaces on Ge(001), and has no native oxide, interlayer, hydrogen or fixed charge. The insulator has just enough extra anions to take the electrons of the faces' cut bonds. The insulator was melted and quenched between the faces by the learned potential PET-MAD, with every mass set to 25 u, under restraints that keep the channel whole, its back bonds free of anions, the anions apart and the film unpolarised. Then r²SCAN relaxed it for up to about eight steps at one k-point, with the channel's inner planes held, and lined up the two sides by the potentials at their atoms. The insulator's edges are medians over 6 cells of the glass alone, which PET-MAD quenched and r²SCAN relaxed. They are from PBE0 with 1/ε∞ of exact exchange, in one snapshot of PET-MAD's zero-point and 300 K vibrations. The channel's edges are HSE06's at r²SCAN's lattice, with the valence edge raised as spin–orbit coupling raises r²SCAN's. The code is our DFT code, but for the channel's lattice and spin–orbit shift and the glass's ε∞, which are VASP's.", "check_against_measurements": {"summary": "This method failed its check, against internal photoemission from one group on 12 channels and photoemission from seven groups on silicon. Between channels, a change in the insulator's conduction edge over the channel's valence edge was 0.68 eV off (root mean square), where 0.5 was allowed and predicting no change gives 0.70. A change of insulator was 0.69 eV off for electrons, against 0.64, and 0.87 for holes, against 0.92. Without silica, both were about twice as far off as predicting no change. Against internal photoemission, the conduction edges of insulators other than silica lay 0.5 eV too low on silicon, on average, and 0.5 eV too high on germanium. Barriers for holes were 0.7 eV too high on average, and Al₂O₃'s and HfO₂'s on silicon 0.9 to 2.3 eV too high. Nine of the alloy channels weren't compared, SiGe among them. The channel's gap, which the barrier for electrons subtracts, is unchecked, as are the density, the permittivity and the bonds.", "properties": {}}, "caveats": ["The potential feels no long-range field, and it sets where the ions near the interface end up, and so the interface's dipole. Melting eight pairs again in r²SCAN moved their mean barriers by up to 0.7 eV, and the standard errors leave that out.", "A stack has a gap if r²SCAN gives it over 0.3 eV at its one k-point. The others are averaged in, and the mean is unsound if they are the majority.", "By our own rule, a cell is partly crystallised if its cations' strongest Bragg peak is over half a perfect crystal's. Glassy ones have 0.15 to 0.4 of it, and some lie between.", "The hybrid's gaps of these glasses can miss those of real films by about 2 eV either way. Silica's is 9.9 eV against a measured 8.9 (Afanas'ev and Stesmans, 2000)."], "this_stack": {"electron_barrier_ev": 2.205, "hole_barrier_ev": 2.794, "r2scan_gap_at_one_k_point_ev": 0.995}, "mean_of_all_stacks": {"electron_barrier_ev": 2.518, "hole_barrier_ev": 2.481, "percent_with_a_gap": 90.0}, "partly_crystallised": false, "strongest_bragg_peak_of_the_cations": 0.188, "mean_atom_of_the_channel_faces": {"bonds_to_insulator_anions": 2.062, "bonds_to_insulator_cations": 0.188, "bonds_along_the_face": 0.0, "share_with_under_four_bonds": 0.0}, "largest_force_left_ev_angstrom": 0.085, "quench_ps": 14.7, "structure_from_learned_potential": {"lattice_angstrom": [[11.361, 0.0, 0.0], [0.0, 11.361, 0.0], [0.0, 0.0, 32.926]], "sites_fractional": [["Ge", 0.0032, 0.989, 0.4266], ["Ge", 0.2782, 0.2774, 0.4352], ["Ge", 0.0103, 0.5169, 0.4216], ["Ge", 0.2269, 0.722, 0.4338], ["Ge", 0.5221, 0.0136, 0.4287], ["Ge", 0.7448, 0.23, 0.4278], ["Ge", 0.5098, 0.4739, 0.4257], ["Ge", 0.7903, 0.7667, 0.4341], ["Ge", 0.1333, 0.3714, 0.3888], ["Ge", 0.3782, 0.1301, 0.3897], ["Ge", 0.1394, 0.87, 0.3874], ["Ge", 0.3827, 0.6232, 0.3916], ["Ge", 0.6369, 0.3642, 0.3824], ["Ge", 0.8853, 0.1234, 0.3861], ["Ge", 0.6342, 0.866, 0.3913], ["Ge", 0.8797, 0.636, 0.3825], ["Ge", 0.0049, 0.253, 0.3451], ["Ge", 0.2555, 0.0043, 0.3461], ["Ge", 0.0074, 0.7587, 0.3427], ["Ge", 0.2549, 0.5022, 0.3463], ["Ge", 0.4994, 0.2478, 0.3434], ["Ge", 0.7509, 0.9981, 0.346], ["Ge", 0.5019, 0.7505, 0.3472], ["Ge", 0.7532, 0.5039, 0.3439], ["Ge", 0.125, 0.125, 0.3019], ["Ge", 0.375, 0.375, 0.3019], ["Ge", 0.125, 0.625, 0.3019], ["Ge", 0.375, 0.875, 0.3019], ["Ge", 0.625, 0.125, 0.3019], ["Ge", 0.875, 0.375, 0.3019], ["Ge", 0.625, 0.625, 0.3019], ["Ge", 0.875, 0.875, 0.3019], ["Ge", 0.0, 0.0, 0.2588], ["Ge", 0.25, 0.25, 0.2588], ["Ge", 0.0, 0.5, 0.2588], ["Ge", 0.25, 0.75, 0.2588], ["Ge", 0.5, 0.0, 0.2588], ["Ge", 0.75, 0.25, 0.2588], ["Ge", 0.5, 0.5, 0.2588], ["Ge", 0.75, 0.75, 0.2588], ["Ge", 0.125, 0.375, 0.2157], ["Ge", 0.375, 0.125, 0.2157], ["Ge", 0.125, 0.875, 0.2157], ["Ge", 0.375, 0.625, 0.2157], ["Ge", 0.625, 0.375, 0.2157], ["Ge", 0.875, 0.125, 0.2157], ["Ge", 0.625, 0.875, 0.2157], ["Ge", 0.875, 0.625, 0.2157], ["Ge", 0.0, 0.25, 0.1725], ["Ge", 0.25, 0.0, 0.1725], ["Ge", 0.0, 0.75, 0.1725], ["Ge", 0.25, 0.5, 0.1725], ["Ge", 0.5, 0.25, 0.1725], ["Ge", 0.75, 0.0, 0.1725], ["Ge", 0.5, 0.75, 0.1725], ["Ge", 0.75, 0.5, 0.1725], ["Ge", 0.125, 0.125, 0.1294], ["Ge", 0.375, 0.375, 0.1294], ["Ge", 0.125, 0.625, 0.1294], ["Ge", 0.375, 0.875, 0.1294], ["Ge", 0.625, 0.125, 0.1294], ["Ge", 0.875, 0.375, 0.1294], ["Ge", 0.625, 0.625, 0.1294], ["Ge", 0.875, 0.875, 0.1294], ["Ge", 0.0044, 0.9931, 0.0832], ["Ge", 0.257, 0.2477, 0.0873], ["Ge", 0.0014, 0.495, 0.0827], ["Ge", 0.2475, 0.7566, 0.0879], ["Ge", 0.5022, 0.9983, 0.0858], ["Ge", 0.7502, 0.253, 0.0869], ["Ge", 0.5043, 0.4939, 0.0849], ["Ge", 0.7579, 0.7454, 0.0852], ["Ge", 0.1409, 0.3694, 0.0424], ["Ge", 0.3843, 0.1314, 0.0431], ["Ge", 0.1412, 0.8721, 0.0373], ["Ge", 0.3755, 0.6374, 0.0481], ["Ge", 0.6521, 0.3886, 0.0403], ["Ge", 0.8778, 0.1285, 0.0443], ["Ge", 0.6388, 0.8786, 0.0447], ["Ge", 0.8812, 0.6273, 0.0367], ["Ge", 0.032, 0.2197, 0.0029], ["Ge", 0.2566, 0.024, 0.9956], ["Ge", 0.0353, 0.7271, 0.9921], ["Ge", 0.2471, 0.5258, 0.0035], ["Ge", 0.5365, 0.2345, 0.0025], ["Ge", 0.7448, 0.0186, 0.9996], ["Ge", 0.5119, 0.7528, 0.0046], ["Ge", 0.7409, 0.5568, 0.9818], ["Mg", 0.8061, 0.1965, 0.8163], ["Mg", 0.5721, 0.544, 0.6295], ["O", 0.5672, 0.1579, 0.5467], ["Mg", 0.1839, 0.0198, 0.7315], ["O", 0.5793, 0.4957, 0.5723], ["Mg", 0.8204, 0.8135, 0.9242], ["O", 0.6265, 0.9787, 0.6379], ["Mg", 0.3741, 0.8368, 0.7625], ["O", 0.6182, 0.1034, 0.9794], ["Mg", 0.0526, 0.7507, 0.884], ["Mg", 0.5117, 0.4755, 0.9548], ["O", 0.5004, 0.8252, 0.9573], ["Mg", 0.3186, 0.5318, 0.9036], ["Mg", 0.9225, 0.6069, 0.5007], ["Mg", 0.8254, 0.5354, 0.8937], ["O", 0.954, 0.4171, 0.8939], ["Mg", 0.5733, 0.5076, 0.7316], ["O", 0.0242, 0.4412, 0.7842], ["La", 0.1341, 0.5431, 0.7376], ["Mg", 0.9455, 0.8727, 0.6745], ["O", 0.4192, 0.8054, 0.8258], ["Mg", 0.1491, 0.7921, 0.5279], ["O", 0.475, 0.6694, 0.7357], ["O", 0.4246, 0.345, 0.5234], ["Mg", 0.5143, 0.3183, 0.5719], ["La", 0.4595, 0.5591, 0.5217], ["O", 0.7045, 0.704, 0.8058], ["O", 0.5252, 0.9289, 0.7483], ["O", 0.809, 0.1702, 0.8763], ["Mg", 0.2168, 0.8664, 0.6599], ["Mg", 0.9944, 0.4452, 0.6554], ["O", 0.9889, 0.6, 0.6887], ["O", 0.3044, 0.4426, 0.7555], ["O", 0.9109, 0.4792, 0.4601], ["Mg", 0.3438, 0.2847, 0.7361], ["Mg", 0.7868, 0.3017, 0.7204], ["Mg", 0.1221, 0.2836, 0.6963], ["O", 0.0523, 0.6534, 0.5337], ["Mg", 0.1445, 0.5465, 0.5652], ["O", 0.7085, 0.4557, 0.8595], ["O", 0.5213, 0.7543, 0.5271], ["O", 0.0424, 0.9367, 0.7185], ["Mg", 0.6497, 0.0239, 0.7759], ["La", 0.6776, 0.7799, 0.7416], ["O", 0.1155, 0.1841, 0.6499], ["O", 0.4768, 0.3203, 0.8618], ["La", 0.7997, 0.5188, 0.7986], ["O", 0.9216, 0.6476, 0.8571], ["O", 0.3047, 0.9053, 0.7091], ["O", 0.7789, 0.6505, 0.9386], ["Mg", 0.4943, 0.1534, 0.8408], ["O", 0.9865, 0.2907, 0.9587], ["O", 0.0585, 0.1051, 0.893], ["O", 0.0367, 0.036, 0.4762], ["O", 0.0041, 0.8769, 0.5487], ["Mg", 0.8385, 0.8017, 0.8334], ["Mg", 0.756, 0.3303, 0.6323], ["Mg", 0.3956, 0.8753, 0.5143], ["Mg", 0.3543, 0.3663, 0.8166], ["Mg", 0.4231, 0.156, 0.5121], ["O", 0.1197, 0.1002, 0.9791], ["Mg", 0.0116, 0.9746, 0.5978], ["Mg", 0.0995, 0.6562, 0.6469], ["O", 0.4899, 0.2984, 0.9566], ["O", 0.1701, 0.4365, 0.6706], ["O", 0.2672, 0.697, 0.6538], ["Mg", 0.5055, 0.9956, 0.938], ["Mg", 0.0634, 0.4388, 0.9407], ["O", 0.7709, 0.201, 0.6721], ["Mg", 0.1606, 0.0951, 0.511], ["O", 0.5413, 0.475, 0.7902], ["O", 0.2447, 0.2298, 0.4848], ["Mg", 0.6201, 0.1083, 0.5992], ["Mg", 0.4149, 0.6552, 0.681], ["O", 0.9048, 0.0161, 0.6417], ["O", 0.2669, 0.7812, 0.481], ["O", 0.6698, 0.8249, 0.8916], ["Mg", 0.7596, 0.0309, 0.674], ["O", 0.3436, 0.5089, 0.9636], ["O", 0.3801, 0.3963, 0.4429], ["O", 0.3138, 0.0323, 0.5265], ["O", 0.4977, 0.5688, 0.9037], ["O", 0.3102, 0.0007, 0.6338], ["O", 0.1068, 0.6232, 0.4466], ["O", 0.11, 0.5845, 0.978], ["O", 0.4913, 0.0025, 0.4803], ["Mg", 0.3053, 0.9317, 0.8403], ["Mg", 0.0872, 0.2445, 0.5948], ["O", 0.606, 0.34, 0.7197], ["Mg", 0.8186, 0.6144, 0.6793], ["Mg", 0.5182, 0.314, 0.671], ["Mg", 0.7247, 0.0022, 0.8752], ["O", 0.8982, 0.8807, 0.4457], ["Mg", 0.9229, 0.9907, 0.7593], ["O", 0.5891, 0.6198, 0.9846], ["Mg", 0.2831, 0.1715, 0.6391], ["Mg", 0.9881, 0.984, 0.9302], ["O", 0.5208, 0.7117, 0.6348], ["O", 0.1923, 0.2823, 0.8274], ["O", 0.9086, 0.903, 0.8818], ["Mg", 0.5903, 0.3048, 0.779], ["Mg", 0.6749, 0.8072, 0.6272], ["O", 0.4535, 0.4816, 0.6656], ["Mg", 0.5351, 0.4888, 0.8515], ["O", 0.4173, 0.2275, 0.7848], ["O", 0.6, 0.5026, 0.4685], ["Mg", 0.2697, 0.3336, 0.5438], ["O", 0.7695, 0.738, 0.5795], ["O", 0.7024, 0.436, 0.9506], ["O", 0.7488, 0.9644, 0.5194], ["O", 0.1842, 0.1977, 0.7435], ["O", 0.1829, 0.6335, 0.8863], ["Mg", 0.6667, 0.1011, 0.5024], ["O", 0.7304, 0.5805, 0.7287], ["O", 0.7121, 0.9318, 0.8197], ["O", 0.2337, 0.6988, 0.7784], ["O", 0.0068, 0.7988, 0.9449], ["O", 0.5975, 0.2702, 0.6206], ["La", 0.1026, 0.4772, 0.8495], ["O", 0.1096, 0.3777, 0.5557], ["O", 0.1609, 0.847, 0.8502], ["O", 0.7876, 0.7858, 0.6741], ["O", 0.9613, 0.8718, 0.799], ["O", 0.2005, 0.3919, 0.9084], ["Mg", 0.7575, 0.4324, 0.4872], ["O", 0.7462, 0.5086, 0.6361], ["Mg", 0.2621, 0.986, 0.5784], ["Mg", 0.9499, 0.4281, 0.5694], ["Mg", 0.0045, 0.0012, 0.8432], ["O", 0.9257, 0.3143, 0.6127], ["O", 0.0582, 0.8211, 0.6313], ["O", 0.8219, 0.9686, 0.9563], ["O", 0.5727, 0.0801, 0.8916], ["Mg", 0.0607, 0.2645, 0.7846], ["La", 0.6468, 0.2789, 0.9022], ["Mg", 0.2789, 0.7006, 0.8413], ["Mg", 0.2712, 0.1418, 0.7999], ["O", 0.7579, 0.2621, 0.4798], ["O", 0.6398, 0.1162, 0.4393], ["Mg", 0.3058, 0.447, 0.632], ["Mg", 0.5938, 0.8122, 0.8371], ["O", 0.8302, 0.4964, 0.5363], ["O", 0.3339, 0.0315, 0.9491], ["O", 0.39, 0.2048, 0.6853], ["Mg", 0.3917, 0.5783, 0.7803], ["Mg", 0.5888, 0.7043, 0.923], ["Mg", 0.9392, 0.1836, 0.6578], ["Mg", 0.3624, 0.7137, 0.601], ["O", 0.0139, 0.5619, 0.6063], ["Mg", 0.6891, 0.8045, 0.5282], ["O", 0.342, 0.532, 0.8376], ["Mg", 0.124, 0.8361, 0.7898], ["Mg", 0.9472, 0.2406, 0.9013], ["O", 0.7869, 0.7139, 0.4845], ["O", 0.3101, 0.5525, 0.5797], ["O", 0.1163, 0.0917, 0.5699], ["O", 0.9599, 0.1258, 0.7984], ["Mg", 0.9546, 0.7329, 0.5802], ["La", 0.4626, 0.0068, 0.686], ["Mg", 0.7379, 0.5687, 0.5775], ["O", 0.7814, 0.3271, 0.7785], ["O", 0.3389, 0.0889, 0.8527], ["Mg", 0.9093, 0.9408, 0.5058], ["O", 0.9566, 0.325, 0.6997], ["O", 0.2429, 0.972, 0.7849], ["O", 0.2834, 0.8206, 0.5644], ["La", 0.2482, 0.1959, 0.9022], ["O", 0.6379, 0.1626, 0.8079], ["O", 0.7668, 0.9902, 0.732], ["O", 0.3211, 0.295, 0.6005]]}, "structure_after_r2scan": {"lattice_angstrom": [[11.361, 0.0, 0.0], [0.0, 11.361, 0.0], [0.0, 0.0, 32.926]], "sites_fractional": [["Ge", 0.9948, 0.9848, 0.4281], ["Ge", 0.2743, 0.272, 0.4321], ["Ge", 0.0055, 0.5159, 0.4231], ["Ge", 0.2214, 0.7213, 0.4337], ["Ge", 0.5117, 0.0124, 0.4281], ["Ge", 0.7368, 0.2247, 0.4283], ["Ge", 0.501, 0.4695, 0.4257], ["Ge", 0.7803, 0.7662, 0.4336], ["Ge", 0.1269, 0.3708, 0.3894], ["Ge", 0.3753, 0.1289, 0.3876], ["Ge", 0.1328, 0.8696, 0.3881], ["Ge", 0.3787, 0.6222, 0.3923], ["Ge", 0.6336, 0.3639, 0.3832], ["Ge", 0.8814, 0.122, 0.3872], ["Ge", 0.6262, 0.8663, 0.3914], ["Ge", 0.876, 0.6343, 0.3835], ["Ge", 0.002, 0.2505, 0.3449], ["Ge", 0.2518, 0.0011, 0.3452], ["Ge", 0.0036, 0.756, 0.3428], ["Ge", 0.2518, 0.5002, 0.3465], ["Ge", 0.4991, 0.2468, 0.3426], ["Ge", 0.7483, 0.9966, 0.3461], ["Ge", 0.4988, 0.7476, 0.3466], ["Ge", 0.7513, 0.5023, 0.3437], ["Ge", 0.125, 0.125, 0.3019], ["Ge", 0.375, 0.375, 0.3019], ["Ge", 0.125, 0.625, 0.3019], ["Ge", 0.375, 0.875, 0.3019], ["Ge", 0.625, 0.125, 0.3019], ["Ge", 0.875, 0.375, 0.3019], ["Ge", 0.625, 0.625, 0.3019], ["Ge", 0.875, 0.875, 0.3019], ["Ge", 0.0, 0.0, 0.2588], ["Ge", 0.25, 0.25, 0.2588], ["Ge", 0.0, 0.5, 0.2588], ["Ge", 0.25, 0.75, 0.2588], ["Ge", 0.5, 0.0, 0.2588], ["Ge", 0.75, 0.25, 0.2588], ["Ge", 0.5, 0.5, 0.2588], ["Ge", 0.75, 0.75, 0.2588], ["Ge", 0.125, 0.375, 0.2157], ["Ge", 0.375, 0.125, 0.2157], ["Ge", 0.125, 0.875, 0.2157], ["Ge", 0.375, 0.625, 0.2157], ["Ge", 0.625, 0.375, 0.2157], ["Ge", 0.875, 0.125, 0.2157], ["Ge", 0.625, 0.875, 0.2157], ["Ge", 0.875, 0.625, 0.2157], ["Ge", 0.0, 0.25, 0.1725], ["Ge", 0.25, 0.0, 0.1725], ["Ge", 0.0, 0.75, 0.1725], ["Ge", 0.25, 0.5, 0.1725], ["Ge", 0.5, 0.25, 0.1725], ["Ge", 0.75, 0.0, 0.1725], ["Ge", 0.5, 0.75, 0.1725], ["Ge", 0.75, 0.5, 0.1725], ["Ge", 0.125, 0.125, 0.1294], ["Ge", 0.375, 0.375, 0.1294], ["Ge", 0.125, 0.625, 0.1294], ["Ge", 0.375, 0.875, 0.1294], ["Ge", 0.625, 0.125, 0.1294], ["Ge", 0.875, 0.375, 0.1294], ["Ge", 0.625, 0.625, 0.1294], ["Ge", 0.875, 0.875, 0.1294], ["Ge", 0.0004, 0.9932, 0.0841], ["Ge", 0.2515, 0.2513, 0.088], ["Ge", 0.9949, 0.5011, 0.0841], ["Ge", 0.2433, 0.7591, 0.0882], ["Ge", 0.4979, 0.0004, 0.0874], ["Ge", 0.7472, 0.2556, 0.0868], ["Ge", 0.5002, 0.4961, 0.0854], ["Ge", 0.7549, 0.7469, 0.0863], ["Ge", 0.1268, 0.3712, 0.0445], ["Ge", 0.3752, 0.1289, 0.0455], ["Ge", 0.1299, 0.8705, 0.0371], ["Ge", 0.3641, 0.6318, 0.0487], ["Ge", 0.6398, 0.3864, 0.0399], ["Ge", 0.8672, 0.123, 0.0453], ["Ge", 0.6275, 0.8749, 0.0469], ["Ge", 0.8682, 0.6251, 0.0371], ["Ge", 0.0153, 0.2247, 0.0059], ["Ge", 0.2403, 0.0291, 0.999], ["Ge", 0.0181, 0.7253, 0.993], ["Ge", 0.2298, 0.5232, 0.0045], ["Ge", 0.5216, 0.2325, 0.0044], ["Ge", 0.7263, 0.0148, 0.002], ["Ge", 0.4982, 0.7497, 0.0076], ["Ge", 0.7219, 0.5471, 0.9833], ["Mg", 0.7734, 0.1874, 0.8182], ["Mg", 0.5416, 0.5333, 0.6282], ["O", 0.5537, 0.1581, 0.5453], ["Mg", 0.1477, 0.01, 0.7318], ["O", 0.5618, 0.499, 0.5697], ["Mg", 0.7837, 0.7977, 0.9261], ["O", 0.592, 0.9746, 0.6378], ["Mg", 0.3361, 0.829, 0.7638], ["O", 0.6011, 0.1007, 0.9819], ["Mg", 0.0178, 0.7402, 0.8854], ["Mg", 0.4907, 0.4725, 0.954], ["O", 0.4648, 0.8278, 0.9627], ["Mg", 0.2868, 0.5209, 0.9041], ["Mg", 0.8995, 0.6061, 0.502], ["Mg", 0.7931, 0.5233, 0.8961], ["O", 0.923, 0.4057, 0.8957], ["Mg", 0.5413, 0.4984, 0.7322], ["O", 0.9873, 0.4313, 0.786], ["La", 0.096, 0.5361, 0.7395], ["Mg", 0.9132, 0.8663, 0.6754], ["O", 0.3823, 0.7973, 0.8294], ["Mg", 0.1273, 0.7928, 0.5273], ["O", 0.4417, 0.6592, 0.7366], ["O", 0.3985, 0.3413, 0.5279], ["Mg", 0.5288, 0.3241, 0.5638], ["La", 0.4396, 0.5641, 0.5196], ["O", 0.6668, 0.693, 0.8082], ["O", 0.4883, 0.9185, 0.7511], ["O", 0.7778, 0.1611, 0.8787], ["Mg", 0.1897, 0.8551, 0.6592], ["Mg", 0.9592, 0.4406, 0.6565], ["O", 0.954, 0.5973, 0.6897], ["O", 0.2664, 0.4317, 0.7571], ["O", 0.9033, 0.4803, 0.4613], ["Mg", 0.3096, 0.2743, 0.7374], ["Mg", 0.7516, 0.2917, 0.7211], ["Mg", 0.0816, 0.2752, 0.6989], ["O", 0.0288, 0.6562, 0.5337], ["Mg", 0.1146, 0.5467, 0.5653], ["O", 0.6737, 0.4458, 0.8606], ["O", 0.5017, 0.7537, 0.5264], ["O", 0.0046, 0.9257, 0.7217], ["Mg", 0.6121, 0.0154, 0.7785], ["La", 0.6434, 0.7718, 0.744], ["O", 0.0794, 0.1675, 0.6546], ["O", 0.4399, 0.3126, 0.8641], ["La", 0.7642, 0.5079, 0.7997], ["O", 0.887, 0.6364, 0.8583], ["O", 0.2692, 0.8932, 0.71], ["O", 0.7944, 0.6338, 0.945], ["Mg", 0.4575, 0.1447, 0.8427], ["O", 0.9593, 0.2897, 0.962], ["O", 0.0239, 0.0928, 0.8968], ["O", 0.0253, 0.0318, 0.4779], ["O", 0.9837, 0.8775, 0.5504], ["Mg", 0.8026, 0.7893, 0.8349], ["Mg", 0.729, 0.3275, 0.6338], ["Mg", 0.3775, 0.8771, 0.5143], ["Mg", 0.3186, 0.356, 0.8179], ["Mg", 0.3979, 0.1613, 0.5127], ["O", 0.1144, 0.1176, 0.9834], ["Mg", 0.9861, 0.9764, 0.5994], ["Mg", 0.0654, 0.6506, 0.6484], ["O", 0.4705, 0.2959, 0.9595], ["O", 0.1317, 0.4303, 0.6753], ["O", 0.2366, 0.6829, 0.6535], ["Mg", 0.4782, 0.9955, 0.9413], ["Mg", 0.0331, 0.4376, 0.9424], ["O", 0.7349, 0.1935, 0.6714], ["Mg", 0.1465, 0.1011, 0.5127], ["O", 0.5064, 0.4638, 0.7907], ["O", 0.2438, 0.2078, 0.4786], ["Mg", 0.5891, 0.1089, 0.6003], ["Mg", 0.386, 0.647, 0.6813], ["O", 0.8711, 0.008, 0.6424], ["O", 0.2527, 0.7806, 0.4818], ["O", 0.6329, 0.8089, 0.8952], ["Mg", 0.7257, 0.0229, 0.6748], ["O", 0.3239, 0.5074, 0.9641], ["O", 0.3749, 0.3896, 0.4436], ["O", 0.2988, 0.0307, 0.5296], ["O", 0.4627, 0.5645, 0.9033], ["O", 0.282, 0.9896, 0.6352], ["O", 0.1066, 0.6188, 0.4468], ["O", 0.0934, 0.5834, 0.9801], ["O", 0.4753, 0.0023, 0.4795], ["Mg", 0.2667, 0.9228, 0.8419], ["Mg", 0.0787, 0.2448, 0.5982], ["O", 0.5736, 0.3313, 0.7203], ["Mg", 0.784, 0.6104, 0.681], ["Mg", 0.4874, 0.3051, 0.6709], ["Mg", 0.6917, 0.9939, 0.8763], ["O", 0.8886, 0.8773, 0.447], ["Mg", 0.8849, 0.9819, 0.7611], ["O", 0.5747, 0.6263, 0.9813], ["Mg", 0.2473, 0.1562, 0.6446], ["Mg", 0.9519, 0.9678, 0.93], ["O", 0.4903, 0.7019, 0.6345], ["O", 0.156, 0.2725, 0.8297], ["O", 0.869, 0.8901, 0.8834], ["Mg", 0.5563, 0.2944, 0.7798], ["Mg", 0.6439, 0.8024, 0.6273], ["O", 0.4235, 0.4741, 0.6663], ["Mg", 0.5001, 0.4823, 0.8515], ["O", 0.3824, 0.2174, 0.7866], ["O", 0.5849, 0.496, 0.4704], ["Mg", 0.2594, 0.3622, 0.5576], ["O", 0.7467, 0.7361, 0.5803], ["O", 0.6747, 0.4371, 0.9484], ["O", 0.7319, 0.9589, 0.5191], ["O", 0.1484, 0.1882, 0.7456], ["O", 0.1492, 0.6254, 0.8874], ["Mg", 0.6462, 0.0916, 0.5017], ["O", 0.6976, 0.5734, 0.7305], ["O", 0.674, 0.9205, 0.822], ["O", 0.1977, 0.6911, 0.7801], ["O", 0.9917, 0.7982, 0.9463], ["O", 0.5685, 0.2762, 0.6187], ["La", 0.0685, 0.4674, 0.8509], ["O", 0.0879, 0.3765, 0.5553], ["O", 0.1184, 0.8439, 0.8513], ["O", 0.751, 0.7821, 0.6759], ["O", 0.9222, 0.86, 0.8001], ["O", 0.1702, 0.385, 0.9115], ["Mg", 0.7459, 0.43, 0.4859], ["O", 0.7168, 0.5043, 0.6373], ["Mg", 0.237, 0.9794, 0.5793], ["Mg", 0.9271, 0.4166, 0.5691], ["Mg", 0.9724, 0.986, 0.8449], ["O", 0.8994, 0.3099, 0.6139], ["O", 0.0293, 0.8159, 0.6329], ["O", 0.7938, 0.9547, 0.9588], ["O", 0.5411, 0.0718, 0.8936], ["Mg", 0.0253, 0.2542, 0.787], ["La", 0.6149, 0.2725, 0.9012], ["Mg", 0.2435, 0.6905, 0.8418], ["Mg", 0.235, 0.1322, 0.8012], ["O", 0.7471, 0.2597, 0.4801], ["O", 0.6335, 0.1096, 0.4393], ["Mg", 0.2682, 0.4429, 0.6388], ["Mg", 0.5572, 0.8012, 0.8393], ["O", 0.8092, 0.4922, 0.5368], ["O", 0.3118, 0.0337, 0.9519], ["O", 0.3631, 0.1924, 0.6875], ["Mg", 0.3572, 0.5659, 0.7804], ["Mg", 0.5277, 0.7078, 0.924], ["Mg", 0.9048, 0.1761, 0.6572], ["Mg", 0.3324, 0.7017, 0.6013], ["O", 0.986, 0.5571, 0.6065], ["Mg", 0.6708, 0.8011, 0.528], ["O", 0.3078, 0.5223, 0.8383], ["Mg", 0.0859, 0.8289, 0.7897], ["Mg", 0.916, 0.231, 0.9048], ["O", 0.7669, 0.7109, 0.4835], ["O", 0.2834, 0.5376, 0.5793], ["O", 0.095, 0.09, 0.5717], ["O", 0.9261, 0.1142, 0.8011], ["Mg", 0.9316, 0.7351, 0.5809], ["La", 0.432, 0.9937, 0.6876], ["Mg", 0.7204, 0.5667, 0.5791], ["O", 0.7474, 0.3154, 0.7796], ["O", 0.3026, 0.0794, 0.8546], ["Mg", 0.8935, 0.9423, 0.5069], ["O", 0.9172, 0.3197, 0.7002], ["O", 0.2076, 0.9624, 0.7858], ["O", 0.2589, 0.8128, 0.5652], ["La", 0.2127, 0.1872, 0.9041], ["O", 0.6037, 0.1544, 0.8113], ["O", 0.7283, 0.987, 0.734], ["O", 0.2568, 0.2905, 0.6099]]}, "definitions": "The barrier for holes is the channel's valence edge less the insulator's, and that for electrons is the insulator's conduction edge less the channel's. By our own rule, the glass's valence edge passes over one filled level for every 20 anions, which in oxides usually puts it 0.2 to 0.7 eV under the highest, and with nitrogen can put it further. Its conduction edge passes over up to as many empty levels that are spread over fewer than ten atoms.", "run_times": ["r²SCAN and HSE06 on the channel's crystal in our DFT code (8 atoms): 44 s on 16 vCPUs (Intel Xeon).", "melt, quench and vibrations of the glass with PET-MAD, 6 runs (125 atoms): 1,093 to 1,283 s each on 4 vCPUs (Intel Xeon).", "r²SCAN relaxation of the glass in our DFT code, 6 runs (125 atoms): 181 to 916 s each on 16 vCPUs (AMD EPYC, Intel Xeon).", "levels of the glass in our DFT code, once with HSE06 and twice with dielectric-dependent PBE0, 6 runs (125 atoms): 374 to 967 s each on 16 vCPUs (AMD EPYC, Intel Xeon).", "melt and quench of the insulator on the channel with PET-MAD, 10 runs (258 atoms): 1,084 to 1,801 s each on 16 vCPUs (AMD EPYC).", "r²SCAN relaxation of the stack in our DFT code, 10 runs (258 atoms): 306 to 829 s each on 16 vCPUs (Intel Xeon)."]}